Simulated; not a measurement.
{"formula": "ZrTiCo4", "space_group": "F-43m", "property": "electric field gradients and quadrupole couplings", "method": {"name": "r²SCAN", "program": "dft", "known_error": "In our tests on 74 crystals, none a known magnet or with a U, 83 quadrupole couplings lay typically 10% from the measured ones, but small ones can be far off, and in four salts with nearly degenerate d orbitals Fe's Mössbauer splittings were mostly 1.6 to 3 times too large."}, "notes": ["The gradients are for atoms at rest. Vzz is the tensor's principal value of largest size. A coupling is the size of eQVzz/h, for the isotope's tabulated quadrupole moment Q (Stone, IAEA, INDC(NDS)-0833, 2021).", "The gradients are those of the magnetic state, whose order, uneven filling of the orbitals or slight distortion can give a site a gradient or an asymmetry that the structure's symmetry forbids. Where it makes a site's atoms differ, the largest is given. An NQR line leaves out the hyperfine field of that order, which would split it.", "The remaining notes are on the crystal's structure and ground state.", "r²SCAN puts the magnetic metals Cr, Fe and Co too low in energy beside many of their compounds, so one that has been made can seem unstable, most of all where that element is among its competing phases.", "r²SCAN can give a metal moments that are too large, or that the real one lacks, and can choose the wrong order."], "structure": {"cell": {"a": 6.824}, "sites": [["Zr", "4a", 0, 0, 0], ["Ti", "4c", 0.25, 0.25, 0.25], ["Co", "16e", 0.6248, 0.6248, 0.6248]], "relaxed_in": "r²SCAN", "starting_structure": "a calculated one from the Alexandria database"}, "values": {"sites": {"Zr": {"Vzz_1e21_V_per_m2": 0.0}, "Ti": {"Vzz_1e21_V_per_m2": 0.0}, "Co": {"Vzz_1e21_V_per_m2": -4.7, "asymmetry": 0.0, "Vzz_axis": "along ⟨111⟩", "isotope": "59Co", "quadrupole_coupling_size_MHz": 47.7, "highest_NQR_line_MHz": 10.2}}}, "ground_state": {"method": "r²SCAN", "program": "dft", "energy_above_hull_meV_per_atom": 63, "magnetic_order": "ferrimagnetic"}, "notes_on_the_results": {"notes": ["Among the atoms of Co, Vzz lies along 4 different directions.", "By Löwdin's projections, Co's d orbitals hold 7.78 electrons, and dxy + dx²−y² − (dxz + dyz)/2 − dz² is −0.02, with z along the axis of Vzz. These counts move charge from anions to cations, so they compare only between sites with like neighbours, and to about 0.03 electron. A positive imbalance makes Vzz more positive, but uneven p orbitals, which aren't counted, often outweigh it."]}, "run_times": {"this_property": ["r²SCAN single point with electric field gradients (6 atoms, 17×17×17 k-mesh, spin-polarised): 33 s on 16 vCPUs (AMD EPYC).", "r²SCAN single point with electric field gradients (6 atoms, 13×13×13 k-mesh, spin-polarised): 75 s on 4 vCPUs (AMD EPYC).", "r²SCAN single point (6 atoms, 10×10×10 k-mesh, spin-polarised): 50 s on 4 vCPUs (AMD EPYC).", "Together these used 17 vCPU-minutes."]}}